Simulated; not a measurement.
{"formula": "YScNiRu", "space_group": "P4mm", "property": "optical response and colour of a metal", "method": {"name": "r²SCAN", "program": "dft", "known_error": "In our tests on 21 metals, its reflectance near 633 nm missed the measured one by 4 percentage points in the median, but by 19 to 28 in copper, TiN and AuAl₂, and in an earlier test by 38 in VN."}, "notes": ["The spectrum is that of independent particles, without local fields or spin–orbit coupling. The free electrons' damping isn't calculated, but taken as 0.1 eV. The transitions between bands are smeared by 0.1 eV, and their lifetimes, which would smooth peaks and dips, are left out.", "A reflectance is a flat surface's at normal incidence, and the colour is that of its mirror reflection in daylight. They and ε are means over polarisations. The film is free-standing and has that mean ε, and the sunlight is AM1.5G. The sphere is far smaller than the wavelength, and a value for a range is a mean over photon energy. The dip is the lowest clear local minimum from 390 to 750 nm, and its place is only rough.", "The lowest plasmon is taken as the first energy at which ε₁ rises through zero with an ε₂ under 2, or under 5 if that zero is sharp. The strongest peak of energy loss can lie far higher. Over 8 eV ε₁ often grazes zero, so the plasmon can be many eV wide, and another zero could have counted. Its energy hasn't been tested against measurement."], "values": {"unscreened_plasma_energy_of_free_electrons_eV": 3.66, "least_unscreened_plasma_energy_over_polarisations_eV": 3.08, "polarisation_of_plasmon_and_onset": "along c", "lowest_plasmon_eV": 11.55, "interband_onset_eV": null, "reflectance_percent": {"450 nm": 42, "550 nm": 45, "633 nm": 52, "650 nm": 53}, "permittivity_at_633_nm": {"ε1": -3.0, "ε2": 13}, "dip_in_reflectance": {"wavelength_nm": 470, "reflectance_percent": 41}, "interband_ε2": {"0.5 eV": 107, "0.75 eV": 72, "1 eV": 42, "1.25 eV": 24, "1.5 eV": 19, "2 eV": 13, "3 eV": 13, "5 eV": 10}, "plasmonic_quality_−ε1/ε2_at_633_nm": 0.22, "colour_CIELAB": {"L*": 73, "a*": 4, "b*": 4, "C*": 6}, "sunlight_absorbed_by_an_opaque_piece_percent": 41, "daylight_through_a_10_nm_film_percent": 35, "width_of_hyperbolic_range_eV": 0.0, "absorption_of_a_small_sphere_in_water_um2_per_um3": {"400 to 700 nm": 18, "700 to 1350 nm": 5.8}, "mean_interband_ε2_from_800_to_2500_nm": 48}, "structure": {"cell": {"a": 3.298, "c": 6.482}, "sites": [["Y", "1a", 0, 0, 0], ["Sc", "1a", 0, 0, 0.4972], ["Ni", "1b", 0.5, 0.5, 0.7287], ["Ru", "1b", 0.5, 0.5, 0.2711]], "relaxed_in": "r²SCAN", "starting_structure": "a calculated one from the Alexandria database"}, "ground_state": {"method": "r²SCAN", "program": "dft", "energy_above_hull_meV_per_atom": 27, "magnetic_order": "none"}, "notes_on_the_results": {"notes": ["The free electrons' plasma energy is 3.66 eV (3.1 across c and 4.6 along c). The plasmon is given for light polarised along c, where the crystal conducts best. That polarisation's ε₁ first rises through zero at 2.19 eV, but with an ε₂ of 10 that is too damped to count as a plasmon. The lowest zero that is sharp, or has little loss, is the plasmon at 11.55 eV.", "Up to 8 eV, the mean ε₂ of the transitions between bands has a local peak of 14 at 3.9 eV. For light polarised along c, the ε₂ of the transitions between bands is already over 1 at 0.3 eV, the lowest energy that is looked at, so no onset is given. A clear window, in which it stays under 1 just above the plasmon, is looked for only where the plasmon lies under 5 eV.", "At 633 nm, depending on the polarisation, it reflects 53% across c and 50% along c, a contrast of 3 points.", "The absorption of a small sphere of it in water has no strong, clear peak between 0.5 and 5 eV, but rises to 52 μm² per μm³ by 5 eV. The sphere's plasmon needs ε₁ near −3.5 and a small ε₂.", "From 0.3 eV, the lowest energy that is looked at, to 0.51 eV, ε₁ is negative for one polarisation and positive for another. But to count as hyperbolic it has to be larger in size than ε₂ in both, and no such range is 0.05 eV wide. Within that stretch it comes nearest at 0.31 eV, where ε is 29 + 142i across c and −122 + 194i along c."]}, "run_times": {"this_property": ["r²SCAN single point with independent-particle optics (4 atoms, 968 k-points, 484-point k-mesh for the optics, 71 bands, k·p interpolation between the k-points): 27 s on 4 vCPUs (AMD EPYC)."]}}